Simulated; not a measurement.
{"formula": "InSbS3", "space_group": "Pnma", "property": "a calculation that gave no result", "of": {"calculation": "a search for hops in a learned potential", "settings": {"ion": "In", "by": "interstitial"}}, "method": {"name": "a search for hops in a learned potential, for the crystal as relaxed in r²SCAN+rVV10", "program": "UPET 0.3.1, and the DFT code"}, "notes": ["The remaining notes are on the crystal's structure and ground state.", "The gap in r²SCAN+rVV10 is typically 20 to 30% too narrow, by our tests."], "caution": "The crystal's structure or ground state is in some doubt; see the notes after the results.", "structure": {"cell": {"a": 9.325, "b": 3.824, "c": 13.277}, "sites": [["In", "4c", 0.1526, 0.25, 0.0438], ["Sb", "4c", 0.0268, 0.25, 0.6505], ["S", "4c", 0.001, 0.25, 0.8833], ["S", "4c", 0.1587, 0.25, 0.484], ["S", "4c", 0.3094, 0.25, 0.2082]], "relaxed_in": "r²SCAN+rVV10", "starting_structure": "a calculated one from the Materials Project"}, "ground_state": {"method": "r²SCAN+rVV10", "program": "dft", "energy_above_hull_meV_per_atom": 0, "magnetic_order": "none"}, "notes_on_the_results": {"notes": ["No barrier is given for interstitial In in all three directions, since the search in the learned potential failed to reach the saddle of a hop that may decide the barrier, and a second search, in PET-OMat, gave no sound path either. So DFT had no sound path to calculate. The search ran in the learned potential PET-MAD, in a supercell of 80 atoms that repeats every 12.1 Å, with the crystal's lattice held. The interstitial and its saddles were then relaxed again in a cell of 320 atoms (20.2 Å), whose energies are given. The potential has no notion of charge. The interstitial can rest in several forms. Form A is at (0.25, 0.25, 0.83), with 5 S at 2.55 to 2.92 Å and 1 Sb at 2.96 Å. Form B, which is 0.29 eV lower, is at (0.34, 0.25, 0.35), with 4 S at 2.36 to 2.45 Å and 3 In at 3.34 to 3.44 Å. Form C, which is 0.60 eV higher, is at (0.15, 0.25, 0.28), with 2 S at 2.50 to 2.92 Å and 2 Sb at 2.98 Å. Energies are counted from the interstitial's lowest form. The interstitial's lowest hops are one from form B to form A, of 2.15 Å, with its saddle at 0.43 eV; one from form B to form A, in which 2 atoms move together, by 3.19 and 3.04 Å, at 0.96 eV in the smaller cell; one from form B to form B, in which 2 atoms move together, by 3.19 and 3.15 Å, at 1.02 eV; one from form A to form C, in which 2 atoms move together, by 3.09 and 3.04 Å, at 1.02 eV; one from form B to form A, in which 2 atoms move together, by 4.49 and 3.04 Å, at 1.03 eV. A saddle that is given only for the smaller cell couldn't be followed into the larger. Of 34 candidate hops, 18 were followed to a saddle. As the potential relaxes them, without DFT, the hops that it followed to a saddle cross the crystal in all three directions at 1.03 eV, which is at best an upper limit. That figure doesn't count as a value. Halfway along, and roughly relaxed by the potential in the smaller cell, 2 hops whose saddles weren't reached lie at 0.12 eV and 0.70 eV. The search broke down there, so that is no result. One of their bands had its highest image at 8.94 eV when given up, which is no result either. The search was then repeated with PET-OMat as the potential. As the potential relaxes them, without DFT, the hops that it followed to a saddle cross the crystal in all three directions at 0.88 eV, which fails a check and may be far off. That figure doesn't count as a value. Halfway along, and roughly relaxed by the potential in the smaller cell, 2 hops whose saddles weren't reached lie at 0.44 eV and 0.76 eV. The search broke down there, so that is no result. One of their bands had its highest image at 8.00 eV when given up, which is no result either. Every barrier, place, length and energy here, but the perfect crystal's, comes from structures that the learned potential relaxed and DFT didn't. Fixed settings of the search for hops, unless a run says otherwise: BFGS relaxes the defect's forms to 0.015 eV/Å or for 150 steps, whichever comes first. A band starts with 5 to 9 images between its ends, and has springs of 1 eV/Å² and the improved tangent. FIRE moves it to 0.3 eV/Å or for 25 steps, and then, with its top image climbing and looser limits for the others, to 0.04 eV/Å or for 80 steps. A band that passes a resting place is split there. A top image that hasn't settled is then moved on its own, by BFGS. A hop is given up if its ends relax to other places, if over 0.12 eV/Å is left on its top image, or if an atom jumps over 2.2 Å between images. In a larger cell BFGS relaxes each form and saddle to 0.01 eV/Å or for 110 steps, with a saddle kept from moving along its band. Any band still running 120 minutes into the search is stopped, and so is any relaxation at 180 minutes. Within one search, any second potential only recalculates the energies, with no atom moved, and its figures aren't given here.", "The remaining notes are on the crystal's structure and ground state.", "Learned potentials relaxed some other structures of this formula and put them higher, and DFT didn't calculate them, so one may still be lower."]}, "run_times": {"this_calculation": ["The learned potential PET-MAD, relaxations and nudged elastic bands for an interstitial's hops (81 atoms, at least 18 paths, minima and saddles relaxed again with 321 atoms): 63 min on 16 vCPUs (AMD EPYC).", "The learned potential PET-OMat, relaxations and nudged elastic bands for an interstitial's hops (81 atoms, at least 12 paths, minima and saddles relaxed again with 321 atoms): 35 min on 16 vCPUs (Intel Xeon).", "Together these used 26 vCPU-hours."]}}